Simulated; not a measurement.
{"formula": "Ba2CuSbO6", "space_group": "I4/mmm", "property": "plasma frequency and Fermi velocity", "method": {"name": "r²SCAN", "program": "The DFT code and BoltzTraP2 26.3.1", "known_error": "In our tests on 28 metals, its plasma frequencies missed the measured ones by 13% in the median and were mostly too high, most of all in the magnets Fe and FeSn, at 1.7 and 2.6 times the measured."}, "notes": ["BoltzTraP2 interpolated the bands from 1145 irreducible k-points. The sums over the Fermi surface are at 300 K, without spin–orbit coupling. The plasma frequency is Drude's, unscreened. All electrons are taken to have one mean free path λ, which isn't calculated. Correlations that make electrons heavier are left out."], "caution": "Some of these results are doubtful; see the notes after them.", "structure": {"cell": {"a": 5.537, "c": 8.876}, "sites": [["Ba", "4d", 0, 0.5, 0.25], ["Cu", "2a", 0, 0, 0], ["Sb", "2b", 0, 0, 0.5], ["O", "4e", 0, 0, 0.2834], ["O", "8h", 0.2403, 0.2403, 0]], "relaxed_in": "r²SCAN", "starting_structure": "a calculated one from the Alexandria database"}, "values": {"plasma_frequency_eV": 0.33, "rms_fermi_velocity_1e5_m_per_s": 1.09, "resistivity_times_mean_free_path_1e-16_ohm_m2": 521, "lowest_plasma_frequency_eV": 0.32, "highest_plasma_frequency_eV": 0.34, "resistivity_times_mean_free_path_along_best_axis_1e-16_ohm_m2": 490, "resistivity_times_mean_free_path_along_worst_axis_1e-16_ohm_m2": 596}, "ground_state": {"method": "r²SCAN", "program": "dft", "energy_above_hull_meV_per_atom": 51, "magnetic_order": "none"}, "notes_on_the_results": {"notes": ["The plasma frequency is 0.34 eV in the ab plane and 0.32 along c, with a root mean square of 0.33. On their own k-mesh, these sums have 0.049 states per eV and atom at the Fermi level.", "The resistivity times λ is 490 × 10⁻¹⁶ Ω m² in the ab plane and 596 along c, with a harmonic mean of 521.", "In this method it has few carriers, whose number rests on a slight overlap of the bands, so these figures are only rough.", "The remaining notes are on the crystal's structure and ground state.", "The crystal's relaxation began in space group C2/m with 10 atoms in the primitive cell, and ended within 0.03 Å of the higher symmetry of space group I4/mmm.", "The ground state's bands, in r²SCAN, touch or overlap only slightly, and that functional can close a real gap."]}, "run_times": {"this_property": ["r²SCAN single point with band energies, 5 runs (10 atoms, 300 k-points): from 12 s (bands at 164 k-points) to 19 s (bands at 1,145 k-points) on 16 vCPUs (AMD EPYC), summing to 78 s.", "BoltzTraP2, band interpolation and Boltzmann transport, 3 runs (10 atoms, 4 bands): from 3 s (164 irreducible k-points) to 5 s (1,145 irreducible k-points) on 4 vCPUs (AMD EPYC), summing to 11 s.", "Together these used 22 vCPU-minutes."]}}